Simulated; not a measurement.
{"formula": "GeO2N", "space_group": "Pm", "property": "orbital make-up of the electronic states", "method": {"name": "r²SCAN+rVV10, with Löwdin's projections of the states", "program": "our DFT code", "known_error": "In our tests on 61 crystals, our DFT code and VASP agreed within 0.05 eV on a centre and 1 point on a share nine times in ten, but another choice of orbitals often changes a share by 10 to 60% of itself, and typically moves a centre by 0.1 eV, or by 0.3 for an early metal's d and 0.7 for a metal's p."}, "notes": ["Our DFT code projects the states on free atoms' orbitals, made orthogonal by Löwdin's method, and our own script averages over energy, so counts and shares are approximate.", "A shell's centre is the mean energy of the middle 80% of its filled states, over all its element's atoms, and its marks are the means around their 10% and 90% points. Its count includes its share of the bonds, so a formally empty shell has one too.", "What a shell has below the lowest energy that is counted, as in the 2s bands of N, O and F, is left out, so its count can be short.", "Energies are from the valence-band top, and states are counted down to −12 eV, or −17 for Ge 4s. A shell may have gaps between its marks, so its centre is a mean and needn't be a level. Weight in a distant band can pull a mark far out, and the centre too.", "The shares of the highest filled and the lowest empty state are means over any states that are degenerate with them. Those within 0.3 eV can differ, since a flatter band nearby can outweigh that state.", "The rest of the states lies in shells that aren't named, such as most elements' outer s, or in no orbital, as between the atoms.", "The remaining notes are on the crystal's structure and ground state.", "The gap in r²SCAN+rVV10 is typically 20 to 30% too narrow, by our tests."], "structure": {"cell": {"a": 4.896, "b": 2.972, "c": 8.047, "beta": 104.69}, "sites": [["Ge", "1a", 0, 0, 0], ["Ge", "1a", 0.3954, 0, 0.748], ["O", "1a", 0.0652, 0, 0.7953], ["O", "1a", 0.6303, 0, 0.9533], ["O", "1b", 0.1224, 0.5, 0.1113], ["O", "1b", 0.4326, 0.5, 0.6385], ["N", "1a", 0.6485, 0, 0.3488], ["N", "1a", 0.8746, 0, 0.4114]], "relaxed_in": "r²SCAN+rVV10", "starting_structure": "a calculated one from the Alexandria database"}, "values": {"filled_shells": {"Ge 4s": {"electrons_per_atom": 0.5, "centre_eV": -7.32, "lower_mark_eV": -8.6, "upper_mark_eV": -4.8}, "Ge 4p": {"electrons_per_atom": 1.0, "centre_eV": -4.05, "lower_mark_eV": -6.3, "upper_mark_eV": -2.1}, "O 2p": {"electrons_per_atom": 5.0, "centre_eV": -2.23, "lower_mark_eV": -6.0, "upper_mark_eV": -0.5}, "N 2p": {"electrons_per_atom": 3.0, "centre_eV": -3.83, "lower_mark_eV": -5.7, "upper_mark_eV": -2.4}}, "shares_within_0.3_eV_of_the_valence_band_top_percent": {"O 2p": 98, "the rest": 1}, "shares_within_0.3_eV_of_the_conduction_band_bottom_percent": {"Ge 4s": 55, "O 2p": 22, "Ge 4p": 4, "N 2p": 1, "the rest": 18}, "shares_of_the_highest_filled_state_percent": {"O 2p": 99, "the rest": 1}, "shares_of_the_lowest_empty_state_percent": {"Ge 4s": 57, "O 2p": 21, "Ge 4p": 2, "N 2p": 1, "the rest": 19}}, "ground_state": {"method": "r²SCAN+rVV10", "program": "our DFT code", "energy_above_hull_meV_per_atom": 147, "magnetic_order": "none"}, "run_times": {"this_property": ["Our DFT code, r²SCAN+rVV10 single point with density of states (8 atoms, 216 k-points, 1,596-point k-mesh for the density of states): 30 s on 16 vCPUs (AMD EPYC)."]}}